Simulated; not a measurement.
{"formula": "BN", "space_group": "P6_3/mmc", "property": "point defect", "of": {"defect": "interstitial H"}, "method": {"name": "HSE06 supercell at one k-point, with the atoms held where r²SCAN+rVV10 left them after a search in PBEsol, and corrected for its size", "program": "VASP 6.6.1, with our DFT code for the band gap and the permittivities, and pydefect 0.10.1 for the correction", "known_error": "Hydrogen's levels were 0.09 eV from measured ones on average in eight semiconductors, though in wide gaps it came out deep where a shallow state is also seen."}, "notes": ["Charges from +1 to −1 were calculated, in a supercell of 96 atoms whose images lie 10.0 Å apart. There, at one mean-value k-point, away from Γ, VASP relaxed seven defect structures with PBEsol, and then, with r²SCAN+rVV10, the best at each charge that the defect held. A relaxation stops, often at its first step in the second functional, once it is predicted to gain under 4 meV more in the first or 8 meV in the second, and that gain is counted. One that runs out of steps may have up to 50 meV left. The size correction (after Kumagai and Oba) uses a static permittivity of 3.0 to 6.3 by axis.", "Only the nearest neighbours are listed, so longer bonds may be left out.", "The remaining notes are on the crystal's structure and ground state.", "A crystal with this formula and space group has been made, but this one began from another, predicted structure, and needn't have the same arrangement of atoms.", "The gap in r²SCAN+rVV10 is typically 20 to 30% too narrow, by our tests."], "caution": "Some of these results are doubtful; see the notes after them.", "structure": {"cell": {"a": 2.5, "c": 6.587}, "sites": [["B", "2b", 0, 0, 0.25], ["N", "2c", "1/3", "2/3", 0.25]], "relaxed_in": "r²SCAN+rVV10", "starting_structure": "a calculated one from the Alexandria database"}, "values": {"host_band_gap_eV": 4.87, "stable_charges": [1, -1], "transition_levels": [{"charges": "+1/-1", "above_valence_band_eV": 2.85, "below_conduction_band_eV": 2.02}]}, "ground_state": {"method": "r²SCAN+rVV10", "program": "our DFT code", "energy_above_hull_meV_per_atom": 0, "magnetic_order": "none"}, "notes_on_the_results": {"notes": ["The perfect crystal gains by a distortion that a defect or a carrier set off in another calculation, so it is probably unstable at 0 K, and these numbers are for the undistorted form.", "VASP then ran HSE06 on three of the defect's structures and on the perfect cell, with the atoms held. Those are the states that were stable in r²SCAN or might become so, and the hybrid hasn't tested any other charge. The valence-band top is the perfect cell's highest level, moved by r²SCAN's step from its k-point to the true top, and the gap of 4.9 eV is HSE06's by our DFT code.", "As the Fermi level rises through the gap, the defect's charge goes from +1 to −1. (+1/−1) lies 2.85 eV above the valence-band top and 2.02 eV below the conduction-band bottom. It takes more than one electron at once (negative U), and there the charge 0 lies 0.76 eV higher.", "Counting from the valence-band top, the study from r²SCAN+rVV10's energies, in the same gap, has (+1/−1) at 2.81 eV.", "At a charge of +1, it has 1 N at 1.06 Å. At a charge of −1, it has 2 B at 1.35 Å.", "HSE06 often makes so wide a gap too narrow, by a few tenths of an eV or, in the widest, by over 2 eV, so levels may lie further from one edge or both than is given, and one just inside the true gap may be missed."]}, "run_times": {"this_property": ["Our DFT code, r²SCAN single point, 2 runs (4 atoms): 3 s (324 k-points) and 4 s (1,350 k-points) on 4 vCPUs (AMD EPYC).", "Our DFT code, r²SCAN single point with band energies, 4 runs (4 atoms, 324 k-points): from 3 s (bands at 15 k-points) to 5 s (bands at 158 k-points) on 4 vCPUs (AMD EPYC), summing to 15 s.", "Our DFT code, HSE06 single point with band energies (4 atoms, 192 k-points, bands at 5 k-points): 9 s on 16 vCPUs (AMD EPYC).", "Our DFT code, r²SCAN single point with band energies (4 atoms, 720 k-points, bands at 4 k-points): 4 s on 4 vCPUs (AMD EPYC).", "Our DFT code, r²SCAN DFPT Γ-point phonons, permittivity and Born charges with their ground state (4 atoms, 324 k-points, further k-points of its own for the field's response): 11 s on 4 vCPUs (AMD EPYC).", "pydefect, finite-size charge corrections, 9 runs: 2 to 4 s each on 4 vCPUs (AMD EPYC), summing to 29 s.", "Its runs, timed or not, include those on the perfect crystal, and the semilocal search for the defect's structures."]}}